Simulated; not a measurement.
{"formula": "Ba3Er2Cu2PtO10", "space_group": "C2/m", "property": "infrared spectrum", "method": {"name": "r²SCAN, from the harmonic vibrations at Γ and the Born charges, with those charges from Berry phases, and with the electronic permittivity in HSE06", "program": "our DFT code", "known_error": "In our tests of r²SCAN on 200 measured infrared and Raman lines of 41 crystals, half of the frequencies were within 1.6% and nine in ten within 7%, soft ones worst, but no intensity was compared with a measurement; none of those tests used our PAW files with 4f in the core or was on a magnet."}, "notes": ["In our tests HSE06's electronic permittivity was 5% below the measured one in MnO, and 7 to 25% below PBEsol+U's in four oxides.", "By symmetry, the optical modes are 14Ag + 10Bg, seen in Raman spectra alone; and 11Au + 16Bu, seen in infrared spectra alone.", "Only a few kinds of bond are examined in naming a mode's motion, so it may also stretch others.", "The lines are at their harmonic, transverse frequencies. Stability away from Γ wasn't calculated. Intensities are areas, averaged over directions and for a mole of the formula as it's written. A relative one has the largest as 100, and is null where symmetry forbids the line. Brackets give the direction of the field that is absorbed. Only the main shares of the kinetic energy are given.", "The values leave out spin–orbit coupling.", "The remaining notes are on the crystal's structure and ground state.", "Er is calculated as trivalent, with its 4f electrons held in the core, so their moment and levels are left out. Its PAW file is pslibrary's, regenerated with an added f projector that was set by agreement with VASP.", "The ground state's values with spin–orbit coupling are our DFT code's without it, plus the changes that VASP finds in r²SCAN, since our DFT code can't add it with our PAW files that hold 4f electrons in the core.", "r²SCAN can choose the wrong magnetic order, or give one to a crystal that really has none."], "caution": "The crystal's structure or ground state is in some doubt; see the notes after the results.", "structure": {"cell": {"a": 12.417, "b": 5.8, "c": 7.363, "beta": 105.68}, "sites": [["Ba", "2a", 0, 0, 0], ["Ba", "4i", 0.1528, 0, 0.5397], ["Er", "4i", 0.3107, 0, 0.1255], ["Cu", "4i", 0.4104, 0, 0.8004], ["Pt", "2d", 0, 0.5, 0.5], ["O", "4i", 0.3326, 0, 0.4491], ["O", "8j", 0.0183, 0.281, 0.7206], ["O", "8j", 0.184, 0.2714, 0.1262]], "relaxed_in": "r²SCAN", "starting_structure": "a calculated one from the Materials Project"}, "values": {"infrared_active_lines": 27, "strongest_line_cm-1": 569, "its_intensity_km_per_mol": 1860, "total_intensity_km_per_mol": 10914, "highest_polar_longitudinal_frequency_cm-1": 668, "lines": [{"frequency_cm-1": 68, "symmetry": "Ag", "relative_intensity": null, "raman_active": true, "kinetic_energy": "Ba 99%"}, {"frequency_cm-1": 76, "symmetry": "Bu (⊥ b)", "relative_intensity": 9, "raman_active": false, "kinetic_energy": "Ba 68%, Er 16%"}, {"frequency_cm-1": 86, "symmetry": "Au (∥ b)", "relative_intensity": 2, "raman_active": false, "kinetic_energy": "Ba 74%"}, {"frequency_cm-1": 92, "symmetry": "Bu (⊥ b)", "relative_intensity": 2, "raman_active": false, "kinetic_energy": "Ba 71%, Er 19%"}, {"frequency_cm-1": 100, "symmetry": "Bg", "relative_intensity": null, "raman_active": true, "kinetic_energy": "Ba 92%"}, {"frequency_cm-1": 111, "symmetry": "Au (∥ b)", "relative_intensity": 8, "raman_active": false, "kinetic_energy": "Pt 41%, Er 30%, Ba 17%"}, {"frequency_cm-1": 114, "symmetry": "Ag", "relative_intensity": null, "raman_active": true, "kinetic_energy": "Er 67%, Cu 29%"}, {"frequency_cm-1": 118, "symmetry": "Bu (⊥ b)", "relative_intensity": 0, "raman_active": false, "kinetic_energy": "Ba 78%"}, {"frequency_cm-1": 126, "symmetry": "Ag", "relative_intensity": null, "raman_active": true, "kinetic_energy": "Ba 66%, Er 17%, Cu 16%"}, {"frequency_cm-1": 131, "symmetry": "Bu (⊥ b)", "relative_intensity": 11, "raman_active": false, "kinetic_energy": "Ba 63%, Pt 16%"}, {"frequency_cm-1": 131, "symmetry": "Au (∥ b)", "relative_intensity": 9, "raman_active": false, "kinetic_energy": "Ba 56%, Er 19%, Pt 15%"}, {"frequency_cm-1": 137, "symmetry": "Bg", "relative_intensity": null, "raman_active": true, "kinetic_energy": "O 54%, Cu 28%, Er 16%"}, {"frequency_cm-1": 145, "symmetry": "Bg", "relative_intensity": null, "raman_active": true, "kinetic_energy": "O 75%, Cu 23%"}, {"frequency_cm-1": 150, "symmetry": "Bu (⊥ b)", "relative_intensity": 2, "raman_active": false, "kinetic_energy": "Cu 36%, Ba 26%, Pt 24%"}, {"frequency_cm-1": 152, "symmetry": "Ag", "relative_intensity": null, "raman_active": true, "kinetic_energy": "Er 85%"}, {"frequency_cm-1": 165, "symmetry": "Bu (⊥ b)", "relative_intensity": 19, "raman_active": false, "kinetic_energy": "Er 32%, Cu 20%, Pt 20%"}, {"frequency_cm-1": 166, "symmetry": "Ag", "relative_intensity": null, "raman_active": true, "kinetic_energy": "Cu 48%, Ba 24%, Er 22%"}, {"frequency_cm-1": 170, "symmetry": "Bg", "relative_intensity": null, "raman_active": true, "kinetic_energy": "Er 75%, O 17%"}, {"frequency_cm-1": 181, "symmetry": "Bu (⊥ b)", "relative_intensity": 8, "raman_active": false, "kinetic_energy": "Pt 38%, Cu 24%, Er 22%"}, {"frequency_cm-1": 188, "symmetry": "Au (∥ b)", "relative_intensity": 13, "raman_active": false, "kinetic_energy": "Cu 48%, O 25%, Ba 20%"}, {"frequency_cm-1": 214, "symmetry": "Bg", "relative_intensity": null, "raman_active": true, "kinetic_energy": "O 94%"}, {"frequency_cm-1": 216, "symmetry": "Ag", "relative_intensity": null, "raman_active": true, "kinetic_energy": "Cu 51%, O 45%"}, {"frequency_cm-1": 244, "symmetry": "Au (∥ b)", "relative_intensity": 0, "raman_active": false, "kinetic_energy": "O 77%, Cu 18%"}, {"frequency_cm-1": 263, "symmetry": "Bu (⊥ b)", "relative_intensity": 2, "raman_active": false, "kinetic_energy": "Cu 53%, O 16%, Pt 15%"}, {"frequency_cm-1": 272, "symmetry": "Au (∥ b)", "relative_intensity": 2, "raman_active": false, "kinetic_energy": "O 96%"}, {"frequency_cm-1": 274, "symmetry": "Bg", "relative_intensity": null, "raman_active": true, "kinetic_energy": "O 78%, Cu 21%"}, {"frequency_cm-1": 276, "symmetry": "Ag", "relative_intensity": null, "raman_active": true, "kinetic_energy": "O 75%, Cu 23%"}, {"frequency_cm-1": 281, "symmetry": "Au (∥ b)", "relative_intensity": 6, "raman_active": false, "kinetic_energy": "O 97%"}, {"frequency_cm-1": 286, "symmetry": "Bg", "relative_intensity": null, "raman_active": true, "kinetic_energy": "O 91%", "motion": "stretches Cu–O"}, {"frequency_cm-1": 304, "symmetry": "Au (∥ b)", "relative_intensity": 21, "raman_active": false, "kinetic_energy": "O 90%"}, {"frequency_cm-1": 306, "symmetry": "Ag", "relative_intensity": null, "raman_active": true, "kinetic_energy": "O 90%"}, {"frequency_cm-1": 309, "symmetry": "Bu (⊥ b)", "relative_intensity": 79, "raman_active": false, "kinetic_energy": "O 85%"}, {"frequency_cm-1": 339, "symmetry": "Au (∥ b)", "relative_intensity": 0, "raman_active": false, "kinetic_energy": "O 98%"}, {"frequency_cm-1": 347, "symmetry": "Bg", "relative_intensity": null, "raman_active": true, "kinetic_energy": "O 95%"}, {"frequency_cm-1": 348, "symmetry": "Bu (⊥ b)", "relative_intensity": 69, "raman_active": false, "kinetic_energy": "O 77%, Cu 21%"}, {"frequency_cm-1": 362, "symmetry": "Ag", "relative_intensity": null, "raman_active": true, "kinetic_energy": "O 88%"}, {"frequency_cm-1": 397, "symmetry": "Bu (⊥ b)", "relative_intensity": 20, "raman_active": false, "kinetic_energy": "O 92%"}, {"frequency_cm-1": 415, "symmetry": "Bu (⊥ b)", "relative_intensity": 28, "raman_active": false, "kinetic_energy": "O 92%"}, {"frequency_cm-1": 435, "symmetry": "Ag", "relative_intensity": null, "raman_active": true, "kinetic_energy": "O 94%", "motion": "stretches Cu–O"}, {"frequency_cm-1": 444, "symmetry": "Ag", "relative_intensity": null, "raman_active": true, "kinetic_energy": "O 99%"}, {"frequency_cm-1": 456, "symmetry": "Au (∥ b)", "relative_intensity": 72, "raman_active": false, "kinetic_energy": "O 89%", "motion": "stretches Cu–O"}, {"frequency_cm-1": 458, "symmetry": "Bu (⊥ b)", "relative_intensity": 12, "raman_active": false, "kinetic_energy": "O 93%"}, {"frequency_cm-1": 507, "symmetry": "Bg", "relative_intensity": null, "raman_active": true, "kinetic_energy": "O 93%", "motion": "stretches Cu–O"}, {"frequency_cm-1": 535, "symmetry": "Au (∥ b)", "relative_intensity": 47, "raman_active": false, "kinetic_energy": "O 88%", "motion": "stretches Pt–O"}, {"frequency_cm-1": 563, "symmetry": "Bu (⊥ b)", "relative_intensity": 45, "raman_active": false, "kinetic_energy": "O 90%", "motion": "stretches Pt–O"}, {"frequency_cm-1": 569, "symmetry": "Bu (⊥ b)", "relative_intensity": 100, "raman_active": false, "kinetic_energy": "O 91%", "motion": "stretches Pt–O"}, {"frequency_cm-1": 581, "symmetry": "Bg", "relative_intensity": null, "raman_active": true, "kinetic_energy": "O 100%", "motion": "stretches Pt–O"}, {"frequency_cm-1": 604, "symmetry": "Ag", "relative_intensity": null, "raman_active": true, "kinetic_energy": "O 97%", "motion": "stretches Cu–O"}, {"frequency_cm-1": 605, "symmetry": "Bu (⊥ b)", "relative_intensity": 0, "raman_active": false, "kinetic_energy": "O 95%"}, {"frequency_cm-1": 617, "symmetry": "Ag", "relative_intensity": null, "raman_active": true, "kinetic_energy": "O 100%", "motion": "stretches Pt–O"}, {"frequency_cm-1": 638, "symmetry": "Ag", "relative_intensity": null, "raman_active": true, "kinetic_energy": "O 100%", "motion": "stretches Pt–O"}]}, "ground_state": {"method": "r²SCAN", "program": "our DFT code", "energy_above_hull_meV_per_atom": 0, "magnetic_order_without_4f_moments": "antiferromagnetic"}, "notes_on_the_results": {"notes": ["The Born charges, as means over directions and each element's atoms, are 2.94 for Ba, 3.78 for Er, 1.62 for Cu, 2.28 for Pt and −2.19 for O. A line's dipole needn't follow from the mean Born charges, since their principal values run from 2.29 to 3.50 for Ba, from 0.78 to 2.63 for Cu, from 1.50 to 3.05 for Pt and from −3.22 to −1.47 for O.", "The remaining notes are on the crystal's structure and ground state.", "Without a U, the gap in r²SCAN of a compound with moments on an open d shell can be several times too narrow."]}, "run_times": {"this_property": ["Our DFT code, r²SCAN finite-difference Γ-point phonons with their ground state (18 atoms, 72 k-points, spin-polarised): 50 min on 16 vCPUs (Intel Xeon).", "Our DFT code, r²SCAN single point with Berry-phase polarisation, 33 runs (18 atoms, 100 k-points, spin-polarised): 14 to 57 s each on 16 vCPUs, summing to 20 min.", "Our DFT code, HSE06 single point (18 atoms, 3×3×3 k-mesh, spin-polarised): 6.4 min on 16 vCPUs (Intel Xeon).", "Our DFT code, HSE06 DFPT permittivity and Born charges with their ground state (18 atoms, 3×3×3 k-mesh, spin-polarised): 9.7 min on 32 vCPUs (Intel Xeon).", "Together these used 25 vCPU-hours."]}}